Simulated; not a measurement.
{"formula": "C12H12ClNO2S3", "space_group": "P-1", "property": "band gap", "method": {"name": "HSE06, without phonons or spin–orbit coupling, but for the values that name the coupling", "program": "dft", "known_error": ""}, "notes": ["Coordinates of k are in the reciprocal axes of the conventional cell."], "structure": {"cell": {"a": 4.361, "b": 12.145, "c": 13.338, "alpha": 92.4, "beta": 95.84, "gamma": 95.81}, "sites": [["C", "2i", 0.0224, 0.1491, 0.0888], ["C", "2i", 0.0339, 0.4294, 0.8376], ["C", "2i", 0.0661, 0.9528, 0.8706], ["C", "2i", 0.0797, 0.0156, 0.2189], ["C", "2i", 0.0844, 0.2051, 0.5769], ["C", "2i", 0.0975, 0.7391, 0.0645], ["C", "2i", 0.1, 0.3708, 0.4463], ["C", "2i", 0.1385, 0.8265, 0.006], ["C", "2i", 0.2634, 0.22, 0.1427], ["C", "2i", 0.2876, 0.7374, 0.163], ["C", "2i", 0.3184, 0.0875, 0.2697], ["C", "2i", 0.4111, 0.1895, 0.2325], ["H", "2i", 0.0087, 0.9366, 0.2483], ["H", "2i", 0.1521, 0.6384, 0.5675], ["H", "2i", 0.1679, 0.8072, 0.43], ["H", "2i", 0.1837, 0.1791, 0.6493], ["H", "2i", 0.1772, 0.1623, 0.515], ["H", "2i", 0.1918, 0.4547, 0.4311], ["H", "2i", 0.2003, 0.31, 0.4005], ["H", "2i", 0.2534, 1.0087, 0.91], ["H", "2i", 0.2925, 0.6308, 0.2845], ["H", "2i", 0.3206, 0.8894, 0.0385], ["H", "2i", 0.341, 0.2999, 0.1158], ["H", "2i", 0.3994, 0.7564, 0.7272], ["O", "2i", 0.4459, 0.6376, 0.4089], ["O", "2i", 0.4959, 0.8073, 0.198], ["N", "2i", 0.1937, 0.6434, 0.2118], ["S", "2i", 0.1613, 0.3807, 0.9547], ["S", "2i", 0.1774, 0.548, 0.7984], ["S", "2i", 0.2015, 0.351, 0.5773], ["Cl", "2i", 0.5072, 0.0492, 0.3816]], "relaxed_in": "r²SCAN+rVV10", "starting_structure": "a measured one from the Crystallography Open Database"}, "values": {"band_gap_eV": 2.48, "gap_type": "indirect", "valence_top_at": "zone-boundary point k = (0.5, 0, 0)", "conduction_bottom_at": "zone-boundary point k = (0, 0.5, 0)", "least_direct_gap_eV": 2.71, "least_direct_gap_at": "zone-boundary point k = (0, 0.5, −0.5)", "band_gap_with_spin_orbit_eV": 2.48}, "ground_state": {"method": "r²SCAN+rVV10", "program": "dft", "energy_above_hull_meV_per_atom": 237, "band_gap_eV": 1.8, "magnetic_order": "none"}, "notes_on_the_results": {"notes": ["Spin–orbit coupling doesn't change the gap in r²SCAN on this structure, and so is taken not to change HSE06's."]}, "run_times": {"this_property": ["HSE06 single point with band energies (62 atoms, 12 k-points, bands at 5 k-points): 31 s on 32 vCPUs (AMD EPYC).", "r²SCAN single point, 2 runs (62 atoms): 12 s (16 k-points) and 51 s (64 k-points) on 16 vCPUs (Intel Xeon).", "r²SCAN single point with band energies, 2 runs (62 atoms, 16 k-points): 28 s (bands at 66 k-points) and 58 s (bands at 94 k-points) on 16 vCPUs (Intel Xeon).", "r²SCAN+SOC single point with band energies (62 atoms, 16 k-points, with a search for the band edges over many further k-points): 52 s on 16 vCPUs (Intel Xeon).", "Together these used 70 vCPU-minutes.", "Of these, the runs added for a study of the band edges with spin–orbit coupling (methods run: r²SCAN, r²SCAN+SOC) used 54 vCPU-minutes.", "A calculation may also rest on runs that weren't added for it."]}}